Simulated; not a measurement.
{"formula": "CaZn2Sn2", "space_group": "P2_1/m", "property": "Bader charges", "method": {"name": "r²SCAN, with Bader's analysis of the density", "program": "our DFT code", "known_error": "In our tests on over 100 crystals, our DFT code's and VASP's mean charges of an element differed by 0.01 e in the median, and by about 0.3 e at most, in perchlorates, where our DFT code's match a calculation with all the electrons."}, "notes": ["Sites are numbered by element in the order of the structure's list, and are given only where an element's atoms differ by 0.05 e or more.", "A Bader charge is not an oxidation state: in a salt it's usually smaller, and in an alloy it also counts how the atoms share the space.", "Our own script averages the atoms' charges, and gives any maximum of the density on a bond between two like atoms of a non-metal or metalloid to those atoms.", "Electrons between the atoms, as in an electride, count as an atom's unless the density has a maximum there.", "The values leave out spin–orbit coupling.", "The remaining notes are on the crystal's structure and ground state.", "r²SCAN puts grey tin, the reference for Sn, about 0.1 eV per atom too far below white tin, the metal (against the real difference in Mehl et al., arXiv:2010.07168). So a metal's formation energy can be about 0.1 eV too high for each Sn atom, as our fit to measured intermetallics also finds, with a wide scatter. That changes its energy above the hull only where elemental Sn is a competing phase."], "structure": {"cell": {"a": 4.643, "b": 4.444, "c": 11.259, "beta": 90.96}, "sites": [["Ca", "2e", 0.2125, 0.25, 0.2478], ["Zn", "2e", 0.2495, 0.25, 0.64], ["Zn", "2e", 0.8099, 0.25, 0.9973], ["Sn", "2e", 0.3099, 0.25, 0.8683], ["Sn", "2e", 0.7462, 0.25, 0.5043]], "relaxed_in": "r²SCAN", "starting_structure": "a guess, made by putting other elements into another crystal's structure, and relaxing or resizing it with learned potentials"}, "values": {"mean_charges_e": {"Ca": 1.43, "Zn": -0.15, "Sn": -0.56}, "charges_of_unlike_sites_e": {"Zn1": -0.24, "Zn2": -0.06, "Sn1": -0.71, "Sn2": -0.41}, "mean_basin_volumes_Å3": {"Ca": 16.0, "Zn": 19.4, "Sn": 30.7}}, "ground_state": {"method": "r²SCAN", "program": "our DFT code", "energy_above_hull_meV_per_atom": 54, "magnetic_order": "none"}, "run_times": {"this_property": ["Our DFT code, r²SCAN single point with Bader charges (10 atoms, 384 k-points): 22 s on 16 vCPUs (AMD EPYC)."]}}